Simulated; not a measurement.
{"series": "Ce on Zn's site in different crystals", "what_changes": "the host, in order of its band gap", "about": "These values are gathered from the members' own records, and the series may have further members that aren't given here. A pair of members is compared in the methods that have both. The methods disagree on it if two put it in opposite orders, each by more than any stated margin, and it's otherwise too close to tell if one is within that margin. Signs are counted likewise. A percentage is null where the mean size is within the margin. Agreement between methods doesn't show that they're right.", "quantities": [{"quantity": "formation energy from the elements at 0 K, with the Fermi level in mid-gap, in eV", "methods_and_checks": ["The guest comes from its element at 0 K, and any atom that it replaces returns to its own, so no compound limits their chemical potentials. The Fermi level is in the middle of HSE06's gap, and each method has its own lowest charge there. The elements have r²SCAN's structures and magnetic orders in each method, but for weak moments and moves worth under 0.05 eV, and any change that r²SCAN found in a larger supercell is added in each. Unless it's noted otherwise, the r²SCAN and rev-vdW-DF2 values are VASP's, shifted by our DFT code's difference from it on single points in r²SCAN. The HSE06 value comes from the same code and supercells as its levels, with no dispersion forces. The rev-vdW-DF2 value comes from single points in VASP on r²SCAN's structures and spins, at each charge within 0.5 eV of the lowest in r²SCAN. HSE06's and rev-vdW-DF2's formation energies haven't been checked against measurements."], "members": [{"member": "ZnO (P6_3mc)", "note": "HSE06's value rests on elemental Ce, and a hybrid is poorly suited to a metal with partly filled d bands.", "r²SCAN": -4.77, "HSE06": -5.05, "rev-vdW-DF2": -4.48}, {"member": "ZnInGaO4 (R3m)", "note": "HSE06's value rests on elemental Ce, and a hybrid is poorly suited to a metal with partly filled d bands.", "HSE06": -5.89}, {"member": "ZnSe (F-43m)", "r²SCAN": -1.4, "rev-vdW-DF2": -0.81}, {"member": "MgZn7Se8 (F-43m)", "r²SCAN": -1.71, "rev-vdW-DF2": -0.88}, {"member": "Zn2SnO4 (P4_122)", "note": "HSE06's value rests on elemental Ce, and a hybrid is poorly suited to a metal with partly filled d bands.", "r²SCAN": -5.39, "HSE06": -5.69, "rev-vdW-DF2": -5.0}, {"member": "MgZn3Se4 (P-43m)", "r²SCAN": -1.76, "rev-vdW-DF2": -0.99}, {"member": "Zn4SeS3 (P-43m)", "r²SCAN": -1.51, "rev-vdW-DF2": -0.81}, {"member": "MgZnSe2 (P-4m2)", "r²SCAN+rVV10": -1.81, "rev-vdW-DF2": -1.04}, {"member": "MgZnO2 (Pmc2_1)", "r²SCAN": -4.05, "rev-vdW-DF2": -3.76}, {"member": "ZnS (F-43m)", "r²SCAN": -1.42, "rev-vdW-DF2": -0.77}], "agreement": {"margin": 0.1, "all methods": {"on_each_member's_sign": {"agree": 9, "disagree": 0}, "on_each_pair's_order": {"agree": 22, "disagree": 0, "too_close_to_tell": 6}}, "r²SCAN against rev-vdW-DF2": {"on_each_member's_sign": {"agree": 8, "disagree": 0}, "on_each_pair's_order": {"agree": 22, "disagree": 0, "too_close_to_tell": 6}, "mean_difference": -0.564, "mean_absolute_difference_as_percent_of_the_mean_size": 25.8, "mean_absolute_difference_in_changes_between_members_as_percent_of_their_mean_size": 12.6}, "HSE06 against rev-vdW-DF2": {"on_each_member's_sign": {"agree": 2, "disagree": 0}, "on_each_pair's_order": {"agree": 1, "disagree": 0}, "mean_difference": -0.63, "mean_absolute_difference_as_percent_of_the_mean_size": 13.3, "mean_absolute_difference_in_changes_between_members_as_percent_of_their_mean_size": 23.1}}}, {"quantity": "the donor level, at which it stops being positive, in eV below the conduction-band bottom", "methods_and_checks": ["Each member is one guest atom in a supercell at one k-point, corrected for the cell's size, and usually by a larger cell in r²SCAN, which in narrow gaps has four. With VASP its structures were searched for in PBEsol and relaxed in r²SCAN, with rVV10 where that is named. The hybrids HSE06 and DD-RSH-CAM, in our DFT code, start mainly from those and from each other's, and r²SCAN's levels are set against HSE06's band edges, so the three aren't independent. Spin–orbit coupling is left out. Where an element has several sites, members may be on different ones. A value that isn't settled is left out, and the members' own records have further doubts. On 104 measured levels r²SCAN was 14% of the gap off on average, which passed our mark. It missed on 3d metals on a site and in Ge. On 105 measured levels HSE06 was 13% of the gap off on average, which passed our mark. It missed on 3d metals on a site, on interstitials and in Ge. On 98 measured levels DD-RSH-CAM was 16% of the gap off on average, which passed our mark. It missed on 3d metals on a site, on interstitials, in Ge, on single acceptors, on interstitial hydrogen and on 3d metals. The tests of the method as it's run here weren't blind: the calculation, and our rules for which values count, were refined after results on those cases had been seen, though nothing was fitted to them. In earlier blind tests against measurement, all three passed our mark on hydrogen and missed it on single donors, and r²SCAN passed it on 3d metals and missed it on single acceptors. A level in the gap is never negative, so the tally of signs says nothing here."], "members": [{"member": "ZnInGaO4 (R3m)", "note": "None is counted, though there may be one, in r²SCAN. It isn't settled in HSE06 and DD-RSH-CAM."}, {"member": "Zn4SeS3 (P-43m)", "note": "It isn't settled in HSE06.", "r²SCAN": 0.23, "DD-RSH-CAM": 0.15}, {"member": "MgZnSe2 (P-4m2)", "note": "It isn't settled in HSE06.", "r²SCAN+rVV10": 0.13, "DD-RSH-CAM": 0.2}, {"member": "ZnS (F-43m)", "note": "It isn't settled in HSE06.", "r²SCAN": 0.27, "DD-RSH-CAM": 0.15}], "agreement": {"margin": 0.05, "all methods": {"on_each_member's_sign": {"agree": 3, "disagree": 0}, "on_each_pair's_order": {"agree": 0, "disagree": 0, "too_close_to_tell": 1}}, "r²SCAN against DD-RSH-CAM": {"on_each_member's_sign": {"agree": 2, "disagree": 0}, "on_each_pair's_order": {"agree": 0, "disagree": 0, "too_close_to_tell": 1}, "mean_difference": 0.1, "mean_absolute_difference_as_percent_of_the_mean_size": 66.7, "mean_absolute_difference_in_changes_between_members_as_percent_of_their_mean_size": null}}}]}